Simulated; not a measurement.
{"formula": "C14H18N2O5", "space_group": "P-1", "property": "orbital make-up of the electronic states", "method": {"name": "r²SCAN+rVV10, with Löwdin's projections of the states", "program": "our DFT code", "known_error": "In our tests on 61 crystals, our DFT code and VASP agreed within 0.05 eV on a centre and 1 point on a share nine times in ten, but another choice of orbitals often changes a share by 10 to 60% of itself, and typically moves a centre by 0.1 eV, or by 0.3 for an early metal's d and 0.7 for a metal's p."}, "notes": ["Our DFT code projects the states on free atoms' orbitals, made orthogonal by Löwdin's method, and our own script averages over energy, so counts and shares are approximate.", "A shell's centre is the mean energy of the middle 80% of its filled states, over all its element's atoms, and its marks are the means around their 10% and 90% points. Its count includes its share of the bonds, so a formally empty shell has one too.", "Energies are from the valence-band top, and states are counted down to −12 eV. A shell may have gaps between its marks, so its centre is a mean and needn't be a level. Weight in a distant band can pull a mark far out, and the centre too.", "The shares of the highest filled and the lowest empty state are means over any states that are degenerate with them. Those within 0.3 eV can differ, since a flatter band nearby can outweigh that state.", "The rest of the states lies in shells that aren't named, such as most elements' outer s, or in no orbital, as between the atoms.", "The remaining notes are on the crystal's structure and ground state.", "In a crystal of molecules, the gap in r²SCAN+rVV10 was typically 35 to 45% narrower than by G₀W₀ in our tests."], "caution": "Some of these results are doubtful; see the notes after them.", "values": {"filled_shells": {"C 2p": {"electrons_per_atom": 2.7, "centre_eV": -5.14, "lower_mark_eV": -9.3, "upper_mark_eV": -1.3}, "H 1s": {"electrons_per_atom": 0.6, "centre_eV": -5.95, "lower_mark_eV": -10.2, "upper_mark_eV": -2.9}, "O 2p": {"electrons_per_atom": 4.7, "centre_eV": -4.29, "lower_mark_eV": -8.4, "upper_mark_eV": -1.6}, "N 2p": {"electrons_per_atom": 3.6, "centre_eV": -5.87, "lower_mark_eV": -10.7, "upper_mark_eV": -1.0}}, "shares_within_0.3_eV_of_the_valence_band_top_percent": {"C 2p": 65, "O 2p": 20, "N 2p": 11, "H 1s": 2, "the rest": 2}, "shares_within_0.3_eV_of_the_conduction_band_bottom_percent": {"C 2p": 67, "O 2p": 20, "N 2p": 5, "H 1s": 4, "the rest": 4}, "shares_of_the_highest_filled_state_percent": {"C 2p": 76, "O 2p": 20, "N 2p": 2, "the rest": 2}, "shares_of_the_lowest_empty_state_percent": {"C 2p": 66, "O 2p": 20, "N 2p": 5, "H 1s": 4, "the rest": 5}}, "structure": {"cell": {"a": 5.438, "b": 10.327, "c": 12.133, "alpha": 85.38, "beta": 82.26, "gamma": 76.42}, "sites": [["C", "2i", 0.0189, 0.2159, 0.4375], ["C", "2i", 0.0141, 0.3181, 0.5182], ["C", "2i", 0.0576, 0.2092, 0.1136], ["C", "2i", 0.0818, 0.8049, 0.0643], ["C", "2i", 0.0787, 0.2368, -0.0006], ["C", "2i", 0.1235, 0.8576, 0.8335], ["C", "2i", 0.1367, 0.8923, 0.7093], ["C", "2i", 0.1444, 0.7757, 0.6397], ["C", "2i", 0.2481, 0.9951, 0.3846], ["C", "2i", 0.2665, 0.8702, 0.0119], ["C", "2i", 0.285, 0.8964, 0.8976], ["C", "2i", 0.3044, 0.4438, 0.2484], ["C", "2i", 0.3339, 0.6528, 0.6573], ["C", "2i", 0.4114, 0.4699, 0.1298], ["H", "2i", 0.064, 0.268, 0.5975], ["H", "2i", 0.0911, 0.2533, 0.7957], ["H", "2i", 0.1113, 0.9174, 0.2647], ["H", "2i", 0.1712, 0.6137, 0.4698], ["H", "2i", 0.1199, 0.4181, 0.2548], ["H", "2i", 0.1876, 0.2382, 0.1621], ["H", "2i", 0.1557, 0.3768, 0.4891], ["H", "2i", 0.2224, 0.2873, 0.9584], ["H", "2i", 0.2751, 0.5471, 0.0889], ["H", "2i", 0.309, 0.9308, 0.6847], ["H", "2i", 0.287, 0.5284, 0.2993], ["H", "2i", 0.3345, 0.0993, 0.5051], ["H", "2i", 0.3432, 0.3829, 0.7074], ["H", "2i", 0.3915, 0.9012, 0.0617], ["H", "2i", 0.4275, 0.9485, 0.8572], ["H", "2i", 0.4521, 0.3795, 0.0835], ["H", "2i", 0.4471, 0.2296, 0.6959], ["H", "2i", 0.4125, 0.4956, 0.8735], ["O", "2i", 0.0619, 0.7843, 0.1765], ["O", "2i", 0.3189, 0.5413, 0.6345], ["O", "2i", 0.3486, 0.2966, 0.7473], ["O", "2i", 0.4349, 0.8997, 0.3959], ["O", "2i", 0.4697, 0.3267, 0.2958], ["N", "2i", 0.0845, -0.0012, 0.3113], ["N", "2i", 0.2058, 0.1021, 0.4499]], "relaxed_in": "r²SCAN+rVV10", "starting_structure": "a measured one from the Crystallography Open Database"}, "ground_state": {"method": "r²SCAN+rVV10", "program": "our DFT code", "energy_above_hull_meV_per_atom": 148, "magnetic_order": "none"}, "notes_on_the_results": {"notes": ["What a shell has below the lowest energy that is counted, as in the 2s bands of N, O and F, is left out, so its count can be short. That limit may run through a band here, so the marks and centres of H 1s and N 2p may depend on it.", "The remaining notes are on the crystal's structure and ground state.", "Its volume ends 8% smaller than in the measured structure from which it began. The calculation leaves out thermal and zero-point expansion."]}, "run_times": {"this_property": ["Our DFT code, r²SCAN+rVV10 single point with density of states (78 atoms, 45 k-points, 330-point k-mesh for the density of states): 4.0 min on 16 vCPUs (Intel Xeon)."]}}